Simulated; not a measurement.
{"formula": "Ta3Zn2N", "space_group": "P4_132", "property": "vacancy", "of": {"defect": "Ta vacancy", "charge": 0}, "method": {"name": "r²SCAN supercell, relaxed in a fixed cell", "program": "dft", "known_error": "In 25 pure metals the vacancy's energy was 0.3 eV from the measured one on average and up to 1.1 eV off; no alloy or metallic compound was checked, and of magnetic compounds only two oxides, whose O vacancies were 0.3 and 0.9 eV too high."}, "notes": ["It is in a supercell of 48 atoms that repeats every 9.8 Å.", "In the compound the chemical potential of Ta is at most its element's, and wherever it is lower, the vacancy costs less by as much.", "The values leave out spin–orbit coupling."], "values": {"formation_energy_with_its_atom_put_in_its_element_eV": 2.95, "the_same_with_no_atom_moved_eV": 3.27, "element_as": "bcc Ta (space group Im-3m)", "change_of_net_moment_muB": 0.0}, "structure": {"cell": {"a": 6.949}, "sites": [["Ta", "12d", 0.125, 0.2068, 0.4568], ["Zn", "8c", 0.0713, 0.0713, 0.0713], ["N", "4a", 0.375, 0.375, 0.375]], "relaxed_in": "r²SCAN", "starting_structure": "a calculated one from the Alexandria database"}, "ground_state": {"method": "r²SCAN", "program": "dft", "energy_above_hull_meV_per_atom": 14, "magnetic_order": "none"}, "notes_on_the_results": {"notes": ["Relaxing moves the nearest atoms: 2 N by 0.04 Å outwards.", "A learned potential (PET-OMat) gave DFT its first guess, and found no other low minimum by pushing the atoms around this vacancy."]}, "run_times": {"this_property": ["The learned potential PET-OMat, relaxations of a supercell with a vacancy (47 atoms, 1 defect position): 23 s on 16 vCPUs (AMD EPYC).", "r²SCAN relaxation in a fixed cell, 2 runs (3×3×3 k-mesh): 31 s (48 atoms, 4 steps) and 35 s (47 atoms, 5 steps) on 16 vCPUs (AMD EPYC).", "r²SCAN single point, 5 runs: from 14 s (24 atoms, 432 k-points) to 2.0 min (47 atoms, 6×6×6 k-mesh) on 16 vCPUs (AMD EPYC), summing to 4.1 min.", "r²SCAN single point (24 atoms, 54 k-points): 16 s on 4 vCPUs (AMD EPYC).", "Together these used 91 vCPU-minutes.", "Its runs, timed or not, include those on the perfect crystal, but not any shared ones behind its element's energy."]}}